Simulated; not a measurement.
{"formula": "Ba3Ta2Se9", "space_group": "P2_1/c", "property": "relaxed structure and ground state", "method": {"name": "PBEsol", "program": "dft", "in_general": "The crystal is relaxed with density functional theory in a plane-wave PAW code, using PBEsol, a GGA functional, with spin. DFT starts from a learned potential's guess (PET-MAD or PET-OMat) where that lies near the starting structure, and from the starting structure too where the guess goes far. A few collinear magnetic orders are tried wherever a moment survives, and the relaxation keeps the starting symmetry unless such an order lowers it. All this is at 0 K, for perfectly ordered crystals, without zero-point energy, spin–orbit coupling, a Hubbard U or long-range dispersion forces."}, "structure": {"cell": {"a": 7.249, "b": 12.33, "c": 17.443, "beta": 97.31}, "sites": [["Ba", "4e", 0.2352, 0.0917, 0.0823], ["Ba", "4e", 0.2484, 0.0577, 0.4188], ["Ba", "4e", 0.2592, 0.7497, 0.7476], ["Ta", "4e", 0.2132, 0.0638, 0.8496], ["Ta", "4e", 0.2751, 0.0655, 0.6537], ["Se", "4e", -0.0024, 0.0251, 0.2535], ["Se", "4e", 0.0211, 0.6482, 0.5823], ["Se", "4e", 0.0006, 0.191, 0.6165], ["Se", "4e", 0.1976, 0.5886, 0.0706], ["Se", "4e", 0.2331, 0.2309, 0.7518], ["Se", "4e", 0.3203, 0.5776, 0.4384], ["Se", "4e", 0.4536, 0.2152, 0.8795], ["Se", "4e", 0.5036, 0.5093, 0.2585], ["Se", "4e", 0.4861, 0.1633, 0.5802]], "relaxed_in": "PBEsol", "starting_structure": "a measured one from the Crystallography Open Database", "before_relaxation": {"space_group": "P2_1/c", "cell": {"a": 7.358, "b": 12.374, "c": 17.593, "beta": 97.36}, "sites": [["Ba", "4e", 0.2377, 0.0887, 0.084], ["Ba", "4e", 0.2449, 0.0703, 0.4203], ["Ba", "4e", 0.246, 0.7416, 0.7472], ["Ta", "4e", 0.2196, 0.0565, 0.8505], ["Ta", "4e", 0.2747, 0.0656, 0.6539], ["Se", "4e", 0.0017, 0.025, 0.2511], ["Se", "4e", 0.0022, 0.6521, 0.582], ["Se", "4e", 0.0106, 0.1902, 0.6153], ["Se", "4e", 0.2022, 0.5868, 0.0711], ["Se", "4e", 0.256, 0.2295, 0.7588], ["Se", "4e", 0.3127, 0.5838, 0.4398], ["Se", "4e", 0.4675, 0.2045, 0.8821], ["Se", "4e", 0.4916, 0.5177, 0.2596], ["Se", "4e", 0.4952, 0.1578, 0.585]]}}, "values": {"volume_Å3_per_atom": 27.61, "density_g_per_cm3": 6.38, "formation_energy_eV_per_atom": -1.29, "band_gap_eV": 1.08, "least_direct_gap_eV": 1.08, "magnetic_order": "none"}, "measured": ["Measured at an unlisted temperature: a = 7.358 Å, b = 12.374 Å, c = 17.593 Å and β = 97.36° (Chung and Lee, Inorganic Chemistry, 2013; COD 4337480). The relaxed volume is 2.7% smaller. In the measured cell, the relaxed fractional coordinates put every atom within 0.20 Å of its measured place. One Se atom's nearest Se in the measured crystal lies at 2.95 Å, and in the relaxed one those two lie 2.76 Å apart. Either the calculation or the measurement may be at fault, since published coordinates are often much less sure than the cell."], "notes_on_the_results": {"notes": ["Relaxed Ba₃Ta₂Se₉: space group P2_1/c, 56 atoms in the primitive cell, 27.61 Å³ per atom, 6.38 g/cm³", "Neighbours: Ba1 has 10 Se at 3.27 to 4.00 Å [2 more Se at 4.33 to 4.41 Å]. Ba2 has 11 Se at 3.23 to 4.12 Å and 3 Ta (1 at 4.08, 1 at 4.12 and 1 at 4.13 Å) [1 more Se at 4.40 Å]. Ba3 has 12 Se at 3.26 to 3.93 Å [distorted BaSe₁₂ anticuboctahedron]. Ta1 and Ta2 have 6 Se at 2.39 to 2.94 Å [TaSe₆ octahedron, uneven bonds, angles 59 to 106°]. Se1 and Se8 have 2 Ta (1 at 2.46 to 2.48 and 1 at 2.93 to 2.94 Å) (80° apart) and 4 Ba at 3.23 to 3.89 Å. Se2 has 1 Ta at 2.43 Å and 4 Ba (3 at 3.29 to 3.40 and 1 at 4.12 Å). Se3 has 1 Ta at 2.54 Å, 1 Se at 2.76 Å (Ta–Se–Se 61°) and 3 Ba (1 at 3.27, 1 at 3.29 and 1 at 3.57 Å). Se4 has 1 Ta at 2.41 Å and 4 Ba at 3.26 to 4.01 Å. Se5 has 2 Se at 2.58 and 2.76 Å, 2 Ta at 2.69 and 2.70 Å and 4 Ba at 3.58 to 3.90 Å. Se6 has 1 Ta at 2.39 Å and 4 Ba (2 at 3.29 to 3.38 and 2 at 3.93 to 4.00 Å). Se7 has 1 Ta at 2.56 Å, 1 Se at 2.58 Å (Ta–Se–Se 63°) and 2 Ba at 3.26 and 3.28 Å. Se9 has 1 Ta at 2.44 Å and 4 Ba at 3.33 to 3.53 Å. The shortest Ta–Ta distance is 3.50 Å.", "DFT ends in this structure both from the starting structure and from a learned potential's guess.", "Formation energy: −1.290 eV per atom, from bcc Ba (space group Im-3m), bcc Ta (space group Im-3m) and trigonal Se (space group P3_121).", "Magnetism: no moments survive from a start with parallel spins.", "Band gap (PBEsol): 1.08 eV, direct, at Γ."]}, "run_times": {"this_calculation": ["The learned potential PET-MAD, first guess at the structure, which DFT may not use (56 atoms): 14 s on 4 vCPUs (AMD EPYC).", "PBEsol single point, 3 runs (56 atoms): from 45 s (30 k-points) to 51 s (6 k-points, spin-polarised) on 16 vCPUs, summing to 2.4 min.", "PBEsol relaxation, 2 runs (56 atoms): 40 s (4 k-points, 8 steps) and 2.2 min (6 k-points, 12 steps) on 16 vCPUs.", "PBEsol single point with band energies, 2 runs (56 atoms, 8 k-points): 23 s (bands at 11 k-points) and 3.4 min (bands at 33 k-points) on 16 vCPUs.", "Together these used 2.4 vCPU-hours."]}}